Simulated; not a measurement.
{"formula": "Mg3HfPt4", "space_group": "Pmma", "property": "optical response and colour of a metal", "method": {"name": "r²SCAN", "program": "dft", "known_error": "In our tests on 21 metals, its reflectance near 633 nm missed the measured one by 4 percentage points in the median, but by 19 to 28 in copper, TiN and AuAl₂, and in an earlier test by 38 in VN."}, "notes": ["The spectrum is that of independent particles, without local fields or spin–orbit coupling. The free electrons' damping isn't calculated, but taken as 0.1 eV. The transitions between bands are smeared by 0.1 eV, and their lifetimes, which would smooth peaks and dips, are left out.", "A reflectance is a flat surface's at normal incidence, and the colour is that of its mirror reflection in daylight. They and ε are means over polarisations. The film is free-standing and has that mean ε, and the sunlight is AM1.5G. The sphere is far smaller than the wavelength, and a value for a range is a mean over photon energy.", "The lowest plasmon is taken as the first energy at which ε₁ rises through zero with an ε₂ under 2, or under 5 if that zero is sharp. The strongest peak of energy loss can lie far higher. Over 8 eV ε₁ often grazes zero, so the plasmon can be many eV wide, and another zero could have counted. Its energy hasn't been tested against measurement."], "structure": {"cell": {"a": 9.297, "b": 5.933, "c": 4.711}, "sites": [["Mg", "2a", 0, 0, 0], ["Mg", "2e", 0.25, 0, 0.4338], ["Mg", "2f", 0.25, 0.5, 0.4485], ["Hf", "2b", 0, 0.5, 0], ["Pt", "4h", 0, 0.2467, 0.5], ["Pt", "4k", 0.25, 0.2458, 0.9298]], "relaxed_in": "r²SCAN", "starting_structure": "a calculated one from the Alexandria database"}, "values": {"unscreened_plasma_energy_of_free_electrons_eV": 4.77, "least_unscreened_plasma_energy_over_polarisations_eV": 4.13, "polarisation_of_plasmon_and_onset": "along a", "lowest_plasmon_eV": 14.57, "interband_onset_eV": null, "reflectance_percent": {"450 nm": 56, "550 nm": 59, "633 nm": 63, "650 nm": 63}, "permittivity_at_633_nm": {"ε1": -8.1, "ε2": 20}, "interband_ε2": {"0.5 eV": 41, "0.75 eV": 59, "1 eV": 51, "1.25 eV": 35, "1.5 eV": 30, "2 eV": 19, "3 eV": 11, "5 eV": 7.0}, "plasmonic_quality_−ε1/ε2_at_633_nm": 0.41, "colour_CIELAB": {"L*": 82, "a*": 0, "b*": 4, "C*": 4}, "sunlight_absorbed_by_an_opaque_piece_percent": 35, "daylight_through_a_10_nm_film_percent": 24, "width_of_hyperbolic_range_eV": 0.0, "absorption_of_a_small_sphere_in_water_um2_per_um3": {"400 to 700 nm": 18, "700 to 1350 nm": 4.2}, "mean_interband_ε2_from_800_to_2500_nm": 44}, "ground_state": {"method": "r²SCAN", "program": "dft", "energy_above_hull_meV_per_atom": 0, "magnetic_order": "none"}, "notes_on_the_results": {"notes": ["The free electrons' plasma energy is 4.77 eV (5.1 along a, 4.1 along b and 5.0 along c). The plasmon is given for light polarised along a, where the crystal conducts best. That polarisation's ε₁ first rises through zero at 0.64 eV, but with an ε₂ of 48 that is too damped to count as a plasmon. The lowest zero that is sharp, or has little loss, is the plasmon at 14.57 eV.", "Up to 8 eV, the mean ε₂ of the transitions between bands has a local peak of 64 at 0.8 eV. For light polarised along a, the ε₂ of the transitions between bands is already over 1 at 0.3 eV, the lowest energy that is looked at, so no onset is given. A clear window, in which it stays under 1 just above the plasmon, is looked for only where the plasmon lies under 5 eV.", "At 633 nm, by axis, ε is −12 + 19i along a, −1.1 + 21i along b and −11 + 20i along c. Depending on the polarisation, it reflects 68% along a, 55% along b and 66% along c, a contrast of 13 points.", "The absorption of a small sphere of it in water has no strong, clear peak between 0.5 and 5 eV, but rises to 60 μm² per μm³ by 5 eV. The sphere's plasmon needs ε₁ near −3.5 and a small ε₂.", "From 4.56 eV to 5.83 eV, ε₁ is negative for one polarisation and positive for another, and that is the widest of several such stretches. But to count as hyperbolic it has to be larger in size than ε₂ in both, and no such range is 0.05 eV wide. Within that stretch it comes nearest at 5.16 eV, where ε is −0.67 + 6.5i along a, 0.90 + 7.5i along b and −0.59 + 6.9i along c."]}, "run_times": {"this_property": ["r²SCAN single point with independent-particle optics (16 atoms, 240 k-points, 120-point k-mesh for the optics, 258 bands, k·p interpolation between the k-points): 5.9 min on 4 vCPUs (Intel Xeon Platinum 8259CL)."]}}